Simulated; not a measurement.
{"formula": "Co3GaAl2", "space_group": "P4/mmm", "property": "electron–phonon coupling and superconductivity", "method": {"name": "An attempt at harmonic phonons and their coupling to the electrons by linear response in r²SCAN, without spin–orbit coupling, and then at the isotropic Eliashberg equations, with an assumed μ* of 0.13, the conventional value (arXiv:cond-mat/9604124), which we take at the phonons' root mean square energy", "program": "dft", "known_error": "In our tests on 39 superconductors it gave 0.3 to 5.5 times the measured transition temperature, and typically 1.3 times, on 20 its λ was typically 1.5 times the value inferred from experiment, and a few metals that hardly superconduct, or don't, got transitions of up to 12 K."}, "notes": ["With an eighth of the points on the mesh for the Fermi surface, λ comes out within 1%. The full mesh's density of states is within 3% of the converged one. The phonons' own mesh wasn't refined. At q = (0, 0, 0.5), q = (0.5, 0, 0.5) and q = (0.5, 0.5, 0.5) in the reciprocal axes of the cell that is given, where a distortion would double the primitive cell, the phonons are merely interpolated, so an instability there could be missed.", "The remaining notes are on the crystal's structure and ground state.", "r²SCAN can give a metal moments that are too large, or that the real one lacks, and can choose the wrong order."], "caution": "Some of these results are doubtful; see the notes after them.", "values": {"electron_phonon_coupling_lambda": null, "superconducting_temperature_K": null}, "structure": {"cell": {"a": 2.858, "c": 8.432}, "sites": [["Co", "1a", 0, 0, 0], ["Co", "2g", 0, 0, 0.3333], ["Ga", "1d", 0.5, 0.5, 0.5], ["Al", "2h", 0.5, 0.5, 0.1656]], "relaxed_in": "r²SCAN", "starting_structure": "a calculated one from the Alexandria database"}, "ground_state": {"method": "r²SCAN", "program": "dft", "energy_above_hull_meV_per_atom": 0, "magnetic_order": "antiferromagnetic"}, "notes_on_the_results": {"notes": ["No value is given. The ground state has moments, which a run in PBEsol didn't keep, and this calculation is of the crystal without them.", "The run's numbers follow all the same. They may be far off.", "The DFT code relaxed the crystal again in r²SCAN, where its volume is 1.3% smaller. Linear response gave its harmonic phonons and their coupling to the electrons, on a mesh that stands for a supercell 11 Å wide. The electrons' smearing of 0.4 eV, with which the phonons were calculated, can hide a weak charge-density wave. For the sums over the Fermi surface, the phonons and their coupling were interpolated onto a much denser mesh.", "Coupling: λ = 0.07, with 0.33 states per eV per atom at r²SCAN's Fermi level. The phonons that couple have a logarithmic mean of 23.6 meV and a root mean square of 28.7 meV, so λ⟨ω²⟩ = 56 meV². That product goes inversely as the mass of the atoms that move, so it weighs light atoms most, and compares the strength of scattering only between crystals of like masses. The highest phonon is 51.0 meV.", "Phonons under 27.1 meV give half of λ. By wavevector, the 31% of the zone that couples most strongly gives half. The three lowest of the 18 branches give 26%. By the atoms that move, Co gives 0.04, Ga gives 0.01 and Al gives 0.01.", "Transition: the isotropic Eliashberg equations give none down to 0.1 K with an assumed repulsion of μ* = 0.13, or even 0.10.", "The coupling makes the electrons 1 + λ = 1.07 times as heavy, and with that their heat capacity over the temperature is γ = 5.06 mJ/(mol K²) per formula unit. The bands alone give a plasma energy of E = 3.8 eV and a Fermi speed of v = 0.43 × 10⁶ m/s, in the mean over directions. With no isotropic transition, no gap, penetration depth or coherence length is given.", "The remaining notes are on the crystal's structure and ground state.", "In its magnetic order, a distortion strains the crystal by up to 1.6%, which is averaged out in the structure that is given."]}, "run_times": {"this_property": ["r²SCAN single point, 2 runs (6 atoms): 5 s (128 k-points) and 9 s (1,152 k-points) on 4 vCPUs (AMD EPYC).", "r²SCAN relaxation (6 atoms, 486 k-points, 6 steps): 11 s on 4 vCPUs (AMD EPYC).", "r²SCAN DFPT electron–phonon coupling with its ground state, Boltzmann resistivity and Eliashberg equations (6 atoms, 432 k-points, 16-point q-mesh, 8,192-point fine k- and q-mesh): 17 min on 16 vCPUs (AMD EPYC).", "Together these used 4.5 vCPU-hours."]}}